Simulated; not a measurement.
{"formula": "BaMnAlF7", "space_group": "C2/c", "property": "lattice thermal conductivity", "of": {"temperature_K": 600}, "method": {"name": "the phonons' Boltzmann equation with three-phonon, four-phonon and isotope scattering but none by spins, and wave-like tunnelling between branches, on forces from r²SCAN+U", "program": "The DFT code, phono3py 4.13 and FourPhonon 1.3, with our own scripts for the force constants", "known_error": "In our tests near 300 K, some in PBEsol, crystals that were too anharmonic for this method or had imaginary modes came out at 0.3 to 4 times the measured value."}, "notes": ["The crystal is taken as perfectly ordered, and any mixing of its elements on one kind of site, as in a solid solution, would usually lower the conductivity, and greatly if their masses differ widely.", "The forces are those of the ferrimagnetic state that was calculated, at 0 K. Heat that the spins carry is left out, and so is their scattering of phonons. That scattering would lower the lattice's part, above all where the spins are disordered. In our test at 300 K, MnF₂, MnO and MnTe, and NiO and Fe₂O₃ with a U, came out at 0.7 to 1.4 times their measured conductivities, but Cr₂O₃ at 3.4 times.", "An element's sites are numbered in the order in which the structure lists them.", "Wavevectors q are in the reciprocal axes of the conventional cell.", "The remaining notes are on the crystal's structure and ground state.", "In our tests on five chlorides and bromides, the gap in r²SCAN with a U was up to 1.5 eV too narrow. We have tested no fluoride, whose gap may be several eV too narrow.", "r²SCAN+U can choose the wrong magnetic order, or give one to a crystal that really has none."], "caution": "Some of these results are doubtful; see the notes after them.", "structure": {"cell": {"a": 13.701, "b": 5.21, "c": 14.49, "beta": 91.62}, "sites": [["Ba", "8f", 0.19, 0.462, 0.1211], ["Mn", "4a", 0, 0, 0], ["Mn", "4e", 0, 0.9524, 0.25], ["Al", "8f", 0.1193, 0.4926, 0.8751], ["F", "8f", 0.0023, 0.3987, 0.6571], ["F", "8f", 0.063, 0.0724, 0.1293], ["F", "8f", 0.0814, 0.3333, 0.4756], ["F", "8f", 0.1187, 0.2302, 0.302], ["F", "8f", 0.1274, 0.2058, 0.9507], ["F", "8f", 0.1619, 0.2906, 0.7814], ["F", "8f", 0.2435, 0.4475, 0.4116]], "relaxed_in": "r²SCAN+U (U = 1.7 eV on Mn)", "starting_structure": "a calculated one from the Materials Project"}, "values": {"conductivity_W_per_m_K": null}, "ground_state": {"method": "r²SCAN+U", "program": "dft", "energy_above_hull_meV_per_atom": 0, "magnetic_order": "ferrimagnetic"}, "notes_on_the_results": {"notes": ["The conductivity isn't settled, since at 600 K the calculated widths of its phonons are on average 15.3% of their frequencies, counting none as over 100%, and we trust this perturbation theory only up to 8%. Without four-phonon scattering, whose calculated rates are unsure once they are so high, the mean width would be 8.8%. The fitted force constants give no imaginary phonon.", "The solution itself came to 0.83 W/(m K), as a mean over directions. That and the figures below may be far off, and count as no values. In our tests, crystals that were too anharmonic mostly came out at 0.4 to 0.9 times their measured conductivities, but CuI at 4 times. The force constants were fitted to the forces in 70 randomly displaced supercells, with Born charges found by perturbation theory with PBEsol+U, on the crystal as relaxed in that, with a U of 3.9 eV on Mn.", "By direction, the solution came to 0.75 W/(m K) along a, 0.86 along b and 0.88 along c. These values by direction aren't settled, since the mesh of phonons is too coarse for them.", "The heat capacity is 3.05 MJ/(m³ K). In displacements as large as classical thermal motion's, the cubic forces are 25% of the harmonic ones. The strongest bonds set that figure, which says little of a loosely held atom. Over all the modes, most of which carry little heat, the phonons' widths are on average 15.3% of their frequencies, and would be 8.8% without four-phonon scattering. Four-phonon collisions make 36% of the scattering of those that carry the heat.", "Half of the heat is carried by phonons below 42 cm⁻¹, and nine tenths below 439, in a spectrum that reaches 681 and whose widest gap runs from 466 to 543. Half is carried by free paths of over 1.5 nm, in modes that hold 0.50% of the heat capacity. Half is carried by phonons that are faster than 2.0 km/s, and half by those that live longer than 0.72 ps. These medians follow whichever modes still carry the heat, so more scattering can raise them.", "By frequency, in steps of 100 cm⁻¹ from zero, the shares of the heat are 68, 11, 4, 5, 3, 2 and 7%. By branch, counted from the lowest at each wavevector, the first 6 carry 21, 25, 7, 3, 4 and 1%, and the other 114 together 39%.", "These are the 8 modes with the largest shares of the heat on this mesh of 126 wavevectors, each with its number of equivalent wavevectors, its frequency, speed and lifetime, and their joint share: branch 2 at q = (0, 0, 1/3), ×2, 19 cm⁻¹, 2.6 km/s, 8.4 ps, 7.3%; branch 1 at q = (1/3, 0, 0), ×2, 20 cm⁻¹, 2.7 km/s, 6.3 ps, 5.8%; branch 2 at q = (0, 1/7, 0), ×2, 25 cm⁻¹, 2.5 km/s, 3.9 ps, 3.7%; branch 1 at q = (0, 0, 1/3), ×2, 19 cm⁻¹, 2.5 km/s, 4.5 ps, 3.5%; branch 2 at q = (0, 1/7, 1/3), ×4, 34 cm⁻¹, 2.6 km/s, 2.0 ps, 3.4%; branch 2 at q = (1/3, 1/7, 0), ×4, 30 cm⁻¹, 2.5 km/s, 2.2 ps, 3.2%; branch 3 at q = (1/3, 0, 0), ×2, 37 cm⁻¹, 3.7 km/s, 1.6 ps, 2.8%; branch 5 at q = (0, 0, 1/3), ×2, 41 cm⁻¹, 4.9 km/s, 0.79 ps, 2.4%. The modes nearest Γ also stand for the longer waves that the mesh misses, so their shares, and those of the lowest frequencies, depend on the mesh. The four-phonon rates are sampled at random, so the lifetime and share of a mode that is scattered mostly that way can be far off.", "It would be 19% higher without four-phonon scattering, the same with one isotope of each element, and the same by relaxation times. Tunnelling between modes gives 79% of it, or 0.65 W/(m K), which is left out of the shares of the heat above. Our own correction for the longest sound waves, which phono3py's mesh samples poorly, gives 4% of the conductivity. In grains of 100 nm, whose walls scatter every phonon, it is 0.82 W/(m K), or 99% as much. That includes 0.65 W/(m K) of tunnelling, which was calculated again with the walls' scattering added to the modes' widths. Of the heat in those grains, tunnelling aside, half is carried below 44 cm⁻¹ and nine tenths below 451, and the lowest three branches carry 51%. Tunnelling isn't calculated again for the mean values without four-phonon scattering and with one isotope of each element, but is held at 0.65 W/(m K).", "By the fitted force constants, the lowest optical mode at Γ is 40 cm⁻¹, with 52% of its kinetic energy on F (14% on F7 and 13% on F6) and 31% on Ba; and the lowest mode of the waves that double the cell, at q = (0, 0, 1/2), is 28 cm⁻¹, with 40% of its kinetic energy on F, 36% on Ba and 16% on Mn. Under 40 cm⁻¹ the fit can be off by tens of cm⁻¹, and can hide a weak instability. A mode can be low because its atoms are heavy, so these shares needn't show which atom is held most loosely.", "At 600 K its phonons are strongly damped. Heat then also shifts their frequencies, which is left out, and can change the value by a third or more.", "A separate calculation of its harmonic spectrum, by frozen waves, found no imaginary mode at its own wavevectors.", "The remaining notes are on the crystal's structure and ground state.", "Its opposed Mn moments are equal, as in an antiferromagnet, and it counts as ferrimagnetic only because no symmetry relates their sites."]}, "run_times": {"this_property": ["Drawing of randomly displaced supercells: 5 s on 4 vCPUs (Intel Xeon).", "r²SCAN+U single point, 74 runs (spin-polarised): from 14 s (120 atoms, 2 k-points) to 1.9 min (200 atoms, 6 k-points) on 16 vCPUs, summing to 54 min.", "PBEsol+U single point (40 atoms, 24 k-points, spin-polarised): 27 s on 4 vCPUs (Intel Xeon 6975P-C).", "PBEsol+U single point (40 atoms, 80 k-points, spin-polarised): 4 s on one H100 GPU.", "PBEsol+U relaxation (40 atoms, 24 k-points, spin-polarised, 5 steps): 41 s on 4 vCPUs (AMD EPYC 9R45).", "PBEsol+U single point with band energies (40 atoms, 80 k-points, bands at 54 k-points, spin-polarised): 5 s on one H100 GPU.", "PBEsol+U single point with band energies (40 atoms, 80 k-points, bands at 27 k-points, spin-polarised): 2.8 min on 4 vCPUs (Intel Xeon Platinum 8488C).", "PBEsol+U DFPT permittivity and Born charges with their ground state (40 atoms, 24 k-points, further k-points of its own for the field's response, spin-polarised): 1.8 min on 16 vCPUs (AMD EPYC).", "phono3py and FourPhonon, phonon Boltzmann transport with three-phonon scattering and randomly sampled four-phonon processes, after a fit of force constants to given forces (40 atoms, 126 three-phonon q-points): 14 min on 16 vCPUs (Intel Xeon).", "Together these used 19 vCPU-hours and 8 s of an H100."]}}